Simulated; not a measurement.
{"formula": "Au2Cl13", "space_group": "P-1", "property": "band gap", "method": {"name": "HSE06, without phonons or spin–orbit coupling", "program": "dft"}, "notes": ["The least direct gap is taken within one spin.", "HSE06's band edges were sought on its k-mesh, at points where the ground state's bands lie at or near their edges, and where its own levels pointed to a narrower gap. So a place that symmetry doesn't fix is usually taken from those bands, and is only rough.", "HSE06 with spin–orbit coupling isn't set up here for magnets.", "Spin–orbit coupling, which is left out, may change this gap.", "Coordinates of k are in the reciprocal axes of the conventional cell.", "The remaining notes are on the crystal's structure and ground state.", "DFT overbinds the Cl₃⁻ ion. In our test of the free ion, Cl⁻ and Cl₂ bind by 1.07 eV in CCSD(T), but by 1.50 in r²SCAN and 1.29 in HSE06. So a crystal that holds it can seem more stable than it is, by about that difference for each ion. In our tests on three salts of Br₃⁻ and I₃⁻, which are measured from the solid halogens, r²SCAN and HSE06 differed by under 0.1 eV, against 0.6 to 0.7 for those of F₃⁻.", "The crystal's molecules are separate and have unpaired electrons, so the run could miss a gap that needs those to stay on their own molecules, or the molecules to distort or pair up.", "Without a U, r²SCAN+rVV10 can turn an insulating oxide or halide with moments into a metal.", "r²SCAN+rVV10 can give a metal moments that are too large, or that the real one lacks, and can choose the wrong order."], "caution": "The crystal's structure or ground state is in some doubt; see the notes after the results.", "structure": {"cell": {"a": 6.819, "b": 8.664, "c": 8.76, "alpha": 67.94, "beta": 54.54, "gamma": 84.44}, "sites": [["Au", "2i", 0.1547, 0.4605, 0.7456], ["Cl", "1a", 0, 0, 0], ["Cl", "2i", 0.0554, 0.222, 0.7248], ["Cl", "2i", 0.1563, 0.4287, 0.2646], ["Cl", "2i", 0.2568, 0.6978, 0.7575], ["Cl", "2i", 0.3136, 0.961, 0.4009], ["Cl", "2i", 0.367, 0.1168, 0.1378], ["Cl", "2i", 0.4689, 0.3482, 0.7545]], "relaxed_in": "r²SCAN+rVV10", "starting_structure": "a calculated one from the Open Quantum Materials Database"}, "values": {"band_gap_eV": 0.09, "gap_type": "indirect", "valence_top_at": "zone-boundary point k = (0.5, 0.5, 0.5)", "conduction_bottom_at": "zone-boundary point k = (0.5, 0, 0.5)", "least_direct_gap_eV": 0.21, "least_direct_gap_at": "near k = (0.48, −0.02, 0.43)", "band_gap_with_spin_orbit_eV": null, "sizes_of_the_largest_moments_within_atomic_spheres_μB": {"Cl": 0.14}}, "ground_state": {"method": "r²SCAN+rVV10", "program": "dft", "energy_above_hull_meV_per_atom": 46, "band_gap_eV": 0.0, "band_gap_with_spin_orbit_eV": 0.0, "magnetic_order": "ferromagnetic", "kind_of_order_is_decided_in_this_method": false}, "notes_on_the_results": {"notes": ["Both edges belong to the minority spin.", "The remaining notes are on the crystal's structure and ground state.", "The crystal's relaxation moved far from the starting structure.", "The magnetic order is undecided, since the lowest states are too close to rank with confidence."]}, "run_times": {"this_property": ["HSE06 single point with band energies, 5 runs (15 atoms, 45 k-points, spin-polarised): from 31 s (bands at 8 k-points) to 40 s (bands at 14 k-points) on 32 vCPUs (AMD EPYC), summing to 3.0 min."]}}